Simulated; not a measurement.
{"formula": "MgTaRu2", "space_group": "P4/mmm", "property": "relaxed structure and formation energy", "method": {"name": "r²SCAN", "program": "dft", "known_error": "On alloys and other crystals with few anions or none in our tests, it missed measured formation enthalpies by 0.05 eV per atom and volumes by 1.5% on average. Its competing phases and elements may have used one too. Put on one zero, their energies agreed within 0.13 meV per atom in nine of ten, but about one magnetic run in fifty ended in another state."}, "notes": ["A learned potential took the relaxation's first steps, and DFT finished it. No distortion of lower symmetry was looked for, except any that an order of spins or orbitals brings, so the crystal may be unstable against one.", "The values with spin–orbit coupling rest on a further run, with no atom moved. All the others leave it out.", "The hull is built from a list of measured and predicted phases of these elements, in the same method. Most of those were relaxed by a learned potential and then loosely by DFT, which in a few left the potential's cell as it was.", "In our tests the cohesive energies of 22 transition metals missed by 0.4 eV per atom on average, and a compound carries its elements' errors in proportion.", "The states at the Fermi level are averaged over about 0.1 eV.", "The formation energy is relative to hcp Mg, bcc Ta and hcp Ru."], "structure": {"cell": {"a": 3.129, "c": 6.252}, "sites": [["Mg", "1a", 0, 0, 0], ["Ta", "1b", 0, 0, 0.5], ["Ru", "2h", 0.5, 0.5, 0.26]], "relaxed_in": "r²SCAN", "before_relaxation": {"source": "a calculated one from the Open Quantum Materials Database", "space_group": "P4/mmm", "cell": {"a": 3.152, "c": 6.291}, "sites": [["Mg", "1a", 0, 0, 0], ["Ta", "1b", 0, 0, 0.5], ["Ru", "2h", 0.5, 0.5, 0.2599]]}}, "values": {"formation_energy_eV_per_atom": -0.396, "energy_above_hull_meV_per_atom": 0, "cohesive_energy_eV_per_atom": 5.96, "band_gap_eV": 0.0, "states_at_fermi_level_per_eV_per_atom": 0.49, "unenhanced_sommerfeld_coefficient_mJ_per_K2_per_mol_of_atoms": 1.17, "density_g_per_cm3": 11.05, "volume_Å3_per_atom": 15.31, "magnetic_order": "none", "formation_energy_with_spin_orbit_eV_per_atom": -0.4, "band_gap_with_spin_orbit_eV": 0.0, "states_at_fermi_level_with_spin_orbit_per_eV_per_atom": 0.5, "dimensions_of_bonding": 3, "is_polar": false, "nearest_neighbours_Å": {"Ta–Ru": 2.67, "Mg–Ru": 2.75}, "neighbours": {"Mg": "8 Ru at 2.75 Å, 2 Ta at 3.13 Å and 4 Mg at 3.13 Å", "Ta": "8 Ru at 2.67 Å, 2 Mg at 3.13 Å and 4 Ta at 3.13 Å", "Ru": "4 Ta at 2.67 Å, 4 Mg at 2.75 Å and 5 Ru (1 at 3.00 and 4 at 3.13 Å)"}, "lowest_mixture_of_other_formulas": [{"formula": "MgTa2Ru3", "space_group": "P4/mmm", "share_of_atoms": 0.75, "formation_energy_eV_per_atom": -0.479, "structure_is_from": "Alexandria"}, {"formula": "Mg3Ru2", "space_group": "P4_132", "share_of_atoms": 0.208, "formation_energy_eV_per_atom": -0.138, "structure_is_from": "the Materials Project"}, {"formula": "Ru", "share_of_atoms": 0.042}], "energy_above_that_mixture_meV_per_atom": -8}, "notes_on_the_results": {"notes": ["Another structure of this formula, one from the Materials Project in space group Fm-3m, lies 11 meV per atom above the crystal.", "The relaxed crystal is itself among the listed phases, one from OQMD.", "No lower state came from starting with parallel spins."]}, "run_times": {"relaxation_and_ground_state": ["The learned potential PET-MAD, first guess at the structure, which DFT may not use (4 atoms): 9 s on 4 vCPUs (AMD EPYC).", "r²SCAN single point, 4 runs (4 atoms): from 4 s (512 k-points, light settings) to 9 s (512 k-points, spin-polarised, light settings) on 4 vCPUs (Intel Xeon), summing to 27 s.", "r²SCAN relaxation (4 atoms, 576 k-points, 6 steps): 14 s on 4 vCPUs (Intel Xeon).", "r²SCAN relaxation (4 atoms, 3,388 k-points, 6 steps): 13 s on 16 vCPUs (AMD EPYC).", "r²SCAN single point with band energies (4 atoms, 810 k-points, bands at 306 k-points): 13 s on 4 vCPUs (AMD EPYC).", "r²SCAN single point with density of states (4 atoms, 2,250 k-points): 16 s on 4 vCPUs (Intel Xeon).", "r²SCAN+SOC single point with density of states (4 atoms, 2,250 k-points): 14 s on 16 vCPUs (AMD EPYC).", "Together these used 12 vCPU-minutes."]}}